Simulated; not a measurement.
{"formula": "CaV2O5", "space_group": "Pmmn", "property": "effective masses", "method": {"name": "r²SCAN+U without spin–orbit coupling or phonons, as the bare bands' conductivity masses, averaged over each edge's carriers at 300 K", "program": "The DFT code and BoltzTraP2 26.3.1"}, "notes": ["A carrier's mass is the harmonic mean over directions.", "The distance to the next band is the least at one k-point, among the states within 0.1 eV of the edge.", "The moments are held in their order, which a real crystal may have lost at 300 K. Another order, even of nearly the same energy, can halve or double a heavy mass.", "Values are capped at 50 mₑ. A heavier mass is only rough, and the interpolation's noise can make it far too light.", "These masses can depend strongly on the U, and with the same U two codes differed by a quarter in one of our tests. Real carriers in such a crystal may hop as small polarons, which are left out.", "Coordinates of k are in the reciprocal axes of the conventional cell.", "The remaining notes are on the crystal's structure and ground state.", "r²SCAN+U can choose the wrong magnetic order, or give one to a crystal that really has none.", "A U can give moments to a compound with one d electron that really has none, as it does the metal SrVO₃, and VO₂, whose ions really pair."], "caution": "Some of these results are doubtful; see the notes after them.", "structure": {"origin_choice": 2, "cell": {"a": 3.57, "b": 11.334, "c": 4.94}, "sites": [["Ca", "2a", 0.25, 0.25, 0.1527], ["V", "4e", 0.25, 0.5966, 0.3876], ["O", "2b", 0.25, 0.75, 0.546], ["O", "4e", 0.25, 0.0745, 0.4645], ["O", "4e", 0.25, 0.624, 0.0597]], "relaxed_in": "r²SCAN+U (U = 1 eV on V)", "starting_structure": "a calculated one from the Materials Project"}, "values": {"electron_mass_mₑ": 4.0, "electron_masses_by_direction_mₑ": {"along a": 1.4, "along c": 28, "along b": "over 50"}, "electron_density_of_states_mass_mₑ": 11, "effective_density_of_conduction_states_at_300_K_per_cm3": 9.2e+20, "conduction_bottom_at": "near k = (0.46, 0.48, 0.5)", "distance_to_the_next_conduction_band_of_its_spin_eV": 0.0, "hole_mass_mₑ": 6.8, "hole_masses_by_direction_mₑ": {"along a": 2.3, "along c": "over 50", "along b": "over 50"}, "hole_density_of_states_mass_mₑ": 17, "effective_density_of_valence_states_at_300_K_per_cm3": 1.7e+21, "valence_top_at": "near k = (0.44, 0, 0)", "distance_to_the_next_valence_band_of_its_spin_eV": 0.0}, "ground_state": {"method": "r²SCAN+U", "program": "dft", "energy_above_hull_meV_per_atom": 0, "magnetic_order": "antiferromagnetic"}, "notes_on_the_results": {"notes": ["Electrons, whose edge lies at a point near k = (0.46, 0.48, 0.5): 1.42 mₑ along a, 28.0 along c and over 440 along b, with a harmonic mean of 4.03. Their density-of-states mass, with all bands and valleys, is 11.0 mₑ. At the edge's own wavevector, the next band of its spin lies 0.04 eV higher. Among the states within 0.1 eV of the edge, that vertical distance falls to zero.", "Holes, whose edge lies at a point near k = (0.44, 0, 0): 2.31 mₑ along a, 160 along c and 230 along b, with a harmonic mean of 6.77. Their density-of-states mass, with all bands and valleys, is 16.9 mₑ. At the edge's own wavevector, the next band of its spin lies 0.04 eV lower. Among the states within 0.1 eV of the edge, that vertical distance falls to zero.", "The gap of these bands, 1.69 eV, is well under HSE06's, 3.32, but HSE06 can overstate the gaps of such compounds, so either may be the nearer."], "on_the_method": {"known_error": "We have no test on magnets or on bands as narrow as its electrons' and holes', whose masses depend strongly on the functional and the U, and whose real carriers often hop as small polarons."}}, "run_times": {"this_property": ["r²SCAN+U single point with band energies, 6 runs (16 atoms, 216 k-points, spin-polarised): from 33 s (bands at 2 k-points) to 69 s (bands at 320 k-points) on 16 vCPUs, summing to 5.7 min.", "BoltzTraP2, band interpolation and Boltzmann transport (16 atoms, 12 bands, 550 irreducible k-points): 11 s on 4 vCPUs (AMD EPYC).", "Together these used 92 vCPU-minutes."]}}